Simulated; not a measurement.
{"formula": "ScGa3N4", "space_group": "Cm", "property": "point defect", "of": {"defect": "Ga on Sc's site"}, "method": {"name": "r²SCAN supercell at one k-point, searched from several starting structures in PBEsol, corrected for its size, and set against HSE06's band edges, with the energies of the states that are stable or nearly so from a larger supercell of 144 atoms", "program": "VASP 6.6.1, with our DFT code for the band edges and the permittivity, and pydefect 0.10.1 for the correction", "known_error": "This sort of defect wasn't checked systematically, but donors' levels deeper than 0.1 eV were 0.4 eV from measured ones on average, and anion vacancies' 0.6 eV, and localised holes were up to 0.8 eV too deep; formation energies were 0.5 eV off for Schottky and Frenkel pairs, nearly all in halides, and a like calculation of neutral oxygen vacancies was 0.8 eV off; those tests had no larger supercell."}, "notes": ["Charges from +2 to −2 were calculated, in a supercell of 72 atoms whose images lie 9.8 Å apart. There, at one mean-value k-point, away from Γ, VASP relaxed 21 defect structures with PBEsol, and then, with r²SCAN, the best at each charge that the defect held. A relaxation stops, often at its first step in the second functional, once it is predicted to gain under 4 meV more in the first or 8 meV in the second, and that gain is counted. One that runs out of steps may have up to 50 meV left. The size correction (after Kumagai and Oba) uses a static permittivity of 10.5 to 11.8 by axis.", "The remaining notes are on the crystal's structure and ground state.", "The gap in r²SCAN is typically 20 to 30% too narrow, by our tests."], "caution": "Some of these results are doubtful; see the notes after them.", "values": {"host_band_gap_eV": 3.39, "stable_charges": [1, 0], "transition_levels": [{"charges": "+1/0", "above_valence_band_eV": 0.14, "below_conduction_band_eV": 3.25}], "formation_energy_with_fermi_level_at_valence_band_top_eV": {"+2": -0.32, "+1": -1.26, "0": -1.12}, "formation_energy_with_fermi_level_in_mid_gap_eV": -1.12, "growth_for_these_energies": {"favours_the_defect": "most", "chemical_potentials_from_elements_at_0_K_eV": {"Ga": 0.0, "Sc": -3.05}, "in_equilibrium_with": ["the phases into which the crystal would decompose, in its place", "solid GaN from the Materials Project"]}, "unpaired_electrons": {"+1": 1, "0": 0}}, "structure": {"cell": {"a": 11.922, "b": 3.263, "c": 5.664, "beta": 118.33}, "sites": [["Sc", "2a", 0, 0, 0], ["Ga", "2a", 0.2433, 0, 0.9038], ["Ga", "2a", 0.4974, 0, 0.4916], ["Ga", "2a", 0.7493, 0, 0.4161], ["N", "2a", 0.057, 0, 0.7067], ["N", "2a", 0.3067, 0, 0.3015], ["N", "2a", 0.5645, 0, 0.242], ["N", "2a", 0.8014, 0, 0.8011]], "relaxed_in": "r²SCAN", "starting_structure": "an ordered model of a disordered alloy, made by putting other elements into a structure from the Materials Project or the Crystallography Open Database and relaxing it with the learned potential PET-OMat"}, "ground_state": {"method": "r²SCAN", "program": "our DFT code", "energy_above_hull_meV_per_atom": 135, "magnetic_order": "none"}, "notes_on_the_results": {"notes": ["Its formation energy is below zero at every Fermi level, so either the crystal takes up this defect in bulk, or a competing phase that would limit it isn't listed.", "Aligned by the mean electrostatic potential, HSE06's valence-band top lies 0.54 eV below r²SCAN's, and its conduction-band bottom 0.28 eV above r²SCAN's, whose gap is 2.57 eV with the supercell's settings. Unless it is said below, a deep level stays put while those edges move, so its depth changes by that edge's shift.", "With r²SCAN, VASP also relaxed the states that are stable or nearly so in a larger supercell, of 144 atoms whose images lie 12.4 Å apart, and corrected them likewise. That changed their energies by −0.04 eV at +1 with the hole trapped and −0.01 eV at 0. The results include those changes, while the structures and any other state's energy are the first cell's. Counting from the valence-band top, the first cell alone gave (+1/0) at 0.11 eV.", "At the level (+1/0) the hole is localised on a pair of N that were 3.07 Å apart. Its energy is taken from the orbital that it empties, in the distorted cell with that orbital filled, since r²SCAN would spread it out, and moves with the valence-band top from r²SCAN to HSE06.", "At a charge of 0, it has 4 N at 1.93 to 1.97 Å, where Sc had 4 N at 2.03 to 2.08 Å. At a charge of +1 the defect has the localised hole. It is shared by two N, which close from 3.07 to 2.87 Å and hold 28% of its orbital each.", "These energies put the crystal 135 meV per atom above its competing phases of other formulas, so it is taken as level with them, which narrows the chemical potentials' range or fixes them.", "These further numbers aren't settled. The distortion that traps the hole costs 0.49 eV, so that its light would peak at 2.76 eV.", "N₂ is taken as no richer than at 1000 K and 1 bar, and all else is at 0 K. With the Fermi level less than 1.26 eV above the valence-band top its energy is below zero, so it would form until it had pushed the Fermi level back. No growth is in equilibrium with so unstable a crystal. Its own atoms' chemical potentials are on average 0.14 eV higher than those that are used, and one element's may be several times that, which would shift the formation energies, but not the levels.", "At a charge of +1 the hole is no deeper than so loose a carrier can come out too deep, so it may not be localised at all. In GaN, two holes that spread as far over their neighbours as this one still came out about 0.2 eV too deep in the larger supercell. An electron that might trap itself beside it wasn't sought. Only the nearest neighbours are listed, so longer bonds may be left out. HSE06 often makes so wide a gap too narrow, by a few tenths of an eV or, in the widest, by over 2 eV, so levels may lie further from one edge or both than is given, and one just inside the true gap may be missed. The edges' error also passes into the formation energies of charged states, and of those with a shallow or localised carrier."]}, "run_times": {"this_property": ["Our DFT code, r²SCAN single point (8 atoms, 96 k-points): 5 s on 4 vCPUs (Intel Xeon 6975P-C).", "Our DFT code, HSE06 single point with band energies (8 atoms, 108 k-points, bands at 4 k-points): 42 s on 16 vCPUs (AMD EPYC).", "Our DFT code, r²SCAN single point with band energies (8 atoms, 225 k-points, bands at 4 k-points): 8 s on 4 vCPUs (AMD EPYC 9R45).", "Our DFT code, r²SCAN DFPT Γ-point phonons, permittivity and Born charges with their ground state (8 atoms, 160 k-points, further k-points of its own for the field's response): 17 s on 16 vCPUs (AMD EPYC).", "pydefect, finite-size charge corrections, 25 runs: 2 to 4 s each on 4 vCPUs, summing to 63 s.", "Its runs, timed or not, include those on the perfect crystal, and any on an element, but not those behind its hull of competing phases."]}}